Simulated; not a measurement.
{"formula": "TeO2", "space_group": "P4_12_12", "property": "refractive index and optical absorption", "method": {"name": "r²SCAN by independent particles, moved to HSE06's gap, without excitons, local fields, phonons or spin–orbit coupling", "program": "dft", "known_error": "In our tests on 54 crystals with direct gaps over 1.2 eV, it missed the refractive index measured below the gap by 3% on average, while Abbe numbers were about a quarter too high, and absorption near the edge was often only half the measured."}, "notes": ["If p, d or f levels of Te form a band edge, spin–orbit coupling mixes them, which can brighten a weak or forbidden transition, though not one that parity forbids.", "Coordinates of k are in the reciprocal axes of the conventional cell.", "The remaining notes are on the crystal's structure and ground state.", "The gap in r²SCAN is typically 20 to 30% too narrow, by our tests."], "caution": "Some of these results are doubtful; see the notes after them.", "values": {"refractive_index_at_long_wavelengths": 2.2, "electronic_permittivity": 4.86, "refractive_index_at_589_nm": 2.29, "refractive_index_at_589_nm_by_polarisation": {"across c": 2.24, "along c": 2.37}, "birefringence_at_long_wavelengths": 0.116, "birefringence_at_589_nm": 0.126, "abbe_number": 20, "onset_of_direct_absorption_at_1_per_μm_eV": 4.22, "onset_above_band_gap_eV": 0.06, "onset_of_direct_absorption_at_10_per_μm_eV": 4.51, "direct_absorption_at_589_nm_per_μm": 0, "efficiency_of_an_ideal_solar_cell_0.5_μm_thick_by_direct_absorption_percent": 0.0}, "measured": ["The measured optical gap is 3.69 eV, from a Tauc plot for an indirect gap, at room temperature, by diffuse reflectance, on a powder, taken here to be of the form with space group P4_12_12 (Han et al., Materials Advances, 2024).", "The measured refractive index is 2.348, for light of 1,060 nm polarised along c (quoted by Tretiakov et al., Acta Physica Polonica A, 2015).", "The measured refractive index is 2.204, for light of 1,060 nm polarised in the basal plane (quoted by Tretiakov et al., Acta Physica Polonica A, 2015).", "A measured optical gap includes the effect of vibrations, which usually narrow it, by as much as 1 eV in the widest gaps. The exciton's binding lowers it too, and only some calculations include that. It can lie above a calculated one where the gap is indirect or forbidden, or where it is read from a Tauc plot, which depends on the kind of transition that is assumed.", "An index that is measured with visible or near-infrared light lies above its long-wavelength limit, and the more so the nearer the light is to the gap.", "Measured: electronic permittivity 5.38 (alpha, tetragonal paratellurite, single crystal, along c, 300 K, FT-IR reflectance).", "Measured: refractive index 2.26 (at 633 nm).", "Measured: refractive index 2.26 (in the basal plane).", "Measured: refractive index 2.43 (paratellurite, single crystal, at 589.3 nm, along c).", "Measured: refractive index 2.27 (at 633 nm, in the basal plane, 298 K).", "Measured: refractive index 2.41 (along c).", "Measured: refractive index 2.27 (at 633 nm).", "Measured: refractive index 2.208 (at 1000 nm, in the basal plane).", "Measured: size of the birefringence 0.16 (paratellurite, single crystal, at 589 nm)."], "structure": {"cell": {"a": 4.845, "c": 7.704}, "sites": [["Te", "4a", 0.0299, 0.0299, 0], ["O", "8b", 0.1389, 0.262, 0.184]], "relaxed_in": "r²SCAN", "starting_structure": "a calculated one from the Materials Project"}, "ground_state": {"method": "r²SCAN", "program": "dft", "energy_above_hull_meV_per_atom": 0, "magnetic_order": "none"}, "notes_on_the_results": {"notes": ["Every transition is moved up by 0.72 eV, which makes the least direct gap 4.22 eV, as in HSE06. The band gap in HSE06 is 4.16 eV, and without phonons nothing is absorbed between the two.", "The transition across r²SCAN's least direct gap, at a point near k = (0.24, 0.24, 0), is weak: its Kane energy 2|p|²/m is 0.55 eV, as a mean over polarisations (0.49 across c and 0.67 along c). The first transition at that point whose mean Kane energy is 1 eV or more lies 0.54 eV higher.", "Up to 11 eV, the mean ε₂, smoothed, has peaks of 7.2 at 5.6 eV, 6.1 at 6.8 eV and 5.6 at 7.8 eV.", "Spin–orbit coupling, which is left out, narrows the least direct gap by 0.10 eV, and may move the onsets by as much.", "The onsets share the error of HSE06's gap. In our tests on crystals other than halides to which it gave 4 to 6 eV, HSE06 missed 14 measured band gaps by 0.4 eV on average, nearly always too narrow, and 28 edges of absorption by as much, either way.", "The remaining notes are on the crystal's structure and ground state.", "The crystal's relaxation began in space group P2_12_12_1 with 12 atoms in the primitive cell, and ended within 0.03 Å of the higher symmetry of space group P4_12_12."]}, "run_times": {"this_property": ["HSE06 single point with band energies (12 atoms, 32 k-points, bands at 3 k-points): 21 s on 16 vCPUs (AMD EPYC).", "r²SCAN single point with independent-particle optics, 2 runs (12 atoms, 90 k-points): 9 s (1 k-point for the optics, 20 empty bands) and 2.2 min (39 empty bands) on 4 vCPUs (AMD EPYC).", "Together these used 15 vCPU-minutes."]}}